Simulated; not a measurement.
{"formula": "CrRu5Si4", "space_group": "P4/mmm", "property": "relaxed structure and formation energy", "method": {"name": "r²SCAN", "program": "dft", "known_error": "On magnetic metals in our tests, it missed measured formation enthalpies by 0.08 eV per atom and volumes by 2% on average. Its competing phases and elements may have used any of our builds. Put on one zero, their energies agreed within 0.13 meV per atom in nine of ten, but about one magnetic run in fifty ended in another state."}, "notes": ["A learned potential took the relaxation's first steps, and DFT finished it. No distortion of lower symmetry was looked for, except any that an order of spins or orbitals brings, so the crystal may be unstable against one.", "The hull is built from a list of measured and predicted phases of these elements, in the same method. Most of those were relaxed by a learned potential and then loosely by DFT, which in a few left the potential's cell as it was.", "In our tests the cohesive energies of 22 transition metals missed by 0.4 eV per atom on average, and a compound carries its elements' errors in proportion.", "The states at the Fermi level are averaged over about 0.1 eV.", "A label such as Ru1 counts that element's sites, in the structure's order.", "Our list of phases has no other structure of this formula, so none was compared.", "r²SCAN puts the magnetic metals Cr, Fe and Co too low in energy beside many of their compounds, so one that has been made can seem unstable, most of all where that element is among its competing phases. In our tests, the formation energies of CoSb, Co₂P, Zr₂Co, HfCo₂, FeGe, FeSi and Cr₃Si lay about 0.1 to 0.2 eV per atom above measured ones, but those of Pt's alloys with Cr or Fe (CrPt₃, FePt, FePt₃ and Fe₃Pt) lay about as far below.", "r²SCAN can give a metal moments that are too large, or that the real one lacks, and can choose the wrong order."], "values": {"formation_energy_eV_per_atom": -0.546, "energy_above_hull_meV_per_atom": 58, "cohesive_energy_eV_per_atom": 5.91, "band_gap_eV": 0.0, "states_at_fermi_level_per_eV_per_atom": 0.29, "unenhanced_sommerfeld_coefficient_mJ_per_K2_per_mol_of_atoms": 0.69, "density_g_per_cm3": 8.84, "volume_Å3_per_atom": 12.58, "magnetic_order": "antiferromagnetic", "kind_of_order_is_decided_in_this_method": true, "net_moment_μB_per_formula_unit": 0.0, "dimensions_of_bonding": 3, "is_polar": false, "nearest_neighbours_Å": {"Ru–Si": 2.45, "Cr–Ru": 2.66}, "neighbours": {"Cr": "8 Ru at 2.66 Å, 4 Cr at 2.91 Å and 2 Si at 3.02 Å", "Ru1": "8 Si at 2.53 Å and 6 Ru (2 at 2.90 and 4 at 2.91 Å)", "Ru2": "4 Si at 2.45 Å, 4 Cr at 2.66 Å and 5 Ru (1 at 2.87 and 4 at 2.91 Å)", "Ru3": "8 Si (4 at 2.50 and 4 at 2.57 Å) and 6 Ru (1 at 2.87, 1 at 2.90 and 4 at 2.91 Å)", "Si1": "8 Ru (4 at 2.45 and 4 at 2.57 Å), 5 Si (4 at 2.91 and 1 at 2.96 Å) and 1 Cr at 3.02 Å", "Si2": "8 Ru (4 at 2.50 and 4 at 2.53 Å) and 6 Si (4 at 2.91, 1 at 2.94 and 1 at 2.96 Å)"}, "lowest_mixture_of_other_formulas": [{"formula": "RuSi", "space_group": "P2_13", "share_of_atoms": 0.6, "formation_energy_eV_per_atom": -0.66, "structure_is_from": "the Materials Project"}, {"formula": "Ru2CrSi", "space_group": "Fm-3m", "share_of_atoms": 0.4, "formation_energy_eV_per_atom": -0.519, "structure_is_from": "the Materials Project"}], "energy_above_that_mixture_meV_per_atom": 58}, "structure": {"cell": {"a": 2.905, "c": 14.9}, "sites": [["Cr", "1a", 0, 0, 0], ["Ru", "1d", 0.5, 0.5, 0.5], ["Ru", "2h", 0.5, 0.5, 0.1131], ["Ru", "2h", 0.5, 0.5, 0.3056], ["Si", "2g", 0, 0, 0.2025], ["Si", "2g", 0, 0, 0.4013]], "relaxed_in": "r²SCAN", "before_relaxation": {"source": "a calculated one from the Alexandria database", "space_group": "P4/mmm", "cell": {"a": 2.93, "c": 14.937}, "sites": [["Cr", "1a", 0, 0, 0], ["Ru", "1d", 0.5, 0.5, 0.5], ["Ru", "2h", 0.5, 0.5, 0.1095], ["Ru", "2h", 0.5, 0.5, 0.3041], ["Si", "2g", 0, 0, 0.2023], ["Si", "2g", 0, 0, 0.401]]}}, "notes_on_the_results": {"notes": ["The formation energy is relative to antiferromagnetic bcc Cr, hcp Ru and diamond Si.", "Its electrons could fill whole bands, but these overlap the next by at least 1.75 eV."]}, "run_times": {"relaxation_and_ground_state": ["The learned potential PET-OMat, first guess at the structure, which DFT may not use (10 atoms): 12 s on 4 vCPUs (AMD EPYC).", "r²SCAN single point, 9 runs: from 7 s (10 atoms, 288 k-points, light settings) to 31 s (20 atoms, 144 k-points, spin-polarised, light settings) on 4 vCPUs (AMD EPYC), summing to 2.5 min.", "r²SCAN single point, 7 runs (spin-polarised): from 14 s (20 atoms, 144 k-points, light settings) to 83 s (40 atoms, 288 k-points) on 16 vCPUs (AMD EPYC), summing to 3.6 min.", "r²SCAN relaxation, 5 runs (spin-polarised, 5 steps): from 12 s (10 atoms, 324 k-points) to 1.9 min (40 atoms, 288 k-points) on 16 vCPUs (AMD EPYC), summing to 3.7 min.", "r²SCAN single point with band energies (20 atoms, 576 k-points, bands at 106 k-points, spin-polarised): 43 s on 16 vCPUs (AMD EPYC).", "Together these used 2.3 vCPU-hours."]}}